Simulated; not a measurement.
{"formula": "CaMn2O6", "space_group": "C2/m", "property": "relaxed structure and formation energy", "method": {"name": "r²SCAN+U (U = 1.7 eV on Mn)", "program": "dft", "known_error": "On oxides and halides with a U in our tests, it missed measured formation enthalpies by 0.03 eV per atom and volumes by 1% on average. Its competing phases and elements may have used one too. Put on one zero, their energies agreed within 0.13 meV per atom in nine of ten, but about one magnetic run in fifty ended in another state."}, "notes": ["A learned potential took the relaxation's first steps, and DFT finished it. No distortion of lower symmetry was looked for, except any that an order of spins or orbitals brings, so the crystal may be unstable against one.", "The hull is built from a list of measured and predicted phases of these elements, in the same method. Most of those were relaxed by a learned potential and then loosely by DFT, which in a few left the potential's cell as it was.", "The energies of the metals with a U, and of O₂, F₂ and Cl₂, each have a shift that is fitted to measured formation enthalpies.", "A label such as O1 counts that element's sites, in the structure's order.", "The formation energy is relative to fcc Ca, Mn's fitted energy and O₂'s fitted energy.", "Its gap is called direct or indirect in the zone of the magnetic cell, which is twice as large as the crystal's primitive cell and folds its bands.", "In our tests on oxides, the gap in r²SCAN with a U missed measured ones by 0.5 eV on average, and was about as often too wide as too narrow.", "r²SCAN+U can choose the wrong magnetic order, or give one to a crystal that really has none."], "caution": "Some of these results are doubtful; see the notes after them.", "values": {"formation_energy_eV_per_atom": -1.887, "energy_above_hull_meV_per_atom": 176, "band_gap_eV": 0.56, "gap_is_direct": false, "least_direct_gap_eV": 0.58, "density_g_per_cm3": 3.85, "volume_Å3_per_atom": 11.77, "magnetic_order": "antiferromagnetic", "kind_of_order_is_decided_in_this_method": false, "net_moment_μB_per_formula_unit": 0.0, "dimensions_of_bonding": 3, "is_polar": false, "nearest_neighbours_Å": {"Mn–O": 1.85, "Ca–O": 2.33}, "neighbours": {"Ca": "6 O (2 at 2.33 and 4 at 2.36 Å) [CaO₆ octahedron, angles 80 to 100°]", "Mn": "6 O (2 at 1.85, 2 at 1.87 and 2 at 1.90 Å) [MnO₆ octahedron, angles 78 to 100°]", "O1": "2 Mn at 1.85 Å (97° apart) and 1 Ca at 2.33 Å", "O2": "2 Mn at 1.87 and 1.90 Å (100° apart) and 1 Ca at 2.36 Å"}, "shortest_distances_of_other_pairs_Å": {"Mn–Mn": 2.76, "Ca–Mn": 3.71}, "lowest_mixture_of_other_formulas": [{"formula": "Ca2Mn3O8", "space_group": "C2/m", "share_of_atoms": 0.722, "formation_energy_eV_per_atom": -2.432, "structure_is_from": "the Materials Project"}, {"formula": "MnO2", "space_group": "P4_2/mnm", "share_of_atoms": 0.167, "formation_energy_eV_per_atom": -1.836, "structure_is_from": "the Materials Project"}, {"formula": "O2", "share_of_atoms": 0.111}], "energy_above_that_mixture_meV_per_atom": 176}, "structure": {"cell": {"a": 4.717, "b": 8.885, "c": 5.057, "beta": 90.49}, "sites": [["Ca", "2a", 0, 0, 0], ["Mn", "4h", 0, 0.3445, 0.5], ["O", "4i", 0.387, 0, 0.7169], ["O", "8j", 0.1573, 0.1782, 0.315]], "relaxed_in": "r²SCAN+U (U = 1.7 eV on Mn)", "before_relaxation": {"source": "a calculated one from the Open Quantum Materials Database", "space_group": "P-31m", "cell": {"a": 4.923, "c": 4.924}, "sites": [["Ca", "1a", 0, 0, 0], ["Mn", "2d", "1/3", "2/3", 0.5], ["O", "6k", 0.3681, 0, 0.2865]]}}, "notes_on_the_results": {"notes": ["The crystal's relaxation began in space group P-31m with 9 atoms in the primitive cell, and didn't keep that symmetry.", "Through its 6 O, Ca shares corners with 12 Mn. Through its 6 O, Mn shares edges with 3 Mn, and corners with 6 Ca.", "Another structure of this formula, one built by analogy with a form of CaV₂O₆, in space group C2/m too but with its atoms arranged differently, lies 74 meV per atom above the crystal.", "The magnetic order is undecided, since the states that were compared may fill their orbitals differently.", "Against the structure on which the magnetic orders were first compared, the lowest one's relaxation strains the crystal by up to 4.7% and shifts atoms by up to 0.19 Å.", "Occupations of the d shells' natural orbitals, out of 1 for each spin, with U = 1.7 eV on Mn: Mn, majority 0.99, 0.96, 0.95, 0.49, 0.48 and minority 0.35, 0.33, 0.15 × 2, 0.13."]}, "run_times": {"relaxation_and_ground_state": ["The learned potential PET-OMat, first guess at the structure, which DFT may not use (9 atoms): 8 s on 4 vCPUs (AMD EPYC).", "r²SCAN+U single point, 21 runs (9 atoms): from 7 s (7×7×7 k-mesh, light settings) to 27 s (96 k-points, spin-polarised) on 4 vCPUs (AMD EPYC), summing to 5.6 min.", "r²SCAN+U single point, 15 runs (spin-polarised): from 8 s (18 atoms, 196 k-points, light settings) to 26 s (18 atoms, 245 k-points) on 16 vCPUs (AMD EPYC), summing to 3.7 min.", "r²SCAN+U search for the lowest filling of the orbitals (9 atoms, 3×3×3 k-mesh, spin-polarised, light settings): 7 s on 4 vCPUs (AMD EPYC).", "r²SCAN+U relaxation, 4 runs (spin-polarised): from 13 s (9 atoms, 8×8×8 k-mesh, 6 steps) to 53 s (18 atoms, 192 k-points, 10 steps) on 16 vCPUs (AMD EPYC), summing to 2.5 min.", "r²SCAN+U single point with band energies, 2 runs (18 atoms, 180 k-points, spin-polarised): 16 s (bands at 43 k-points) and 43 s (bands at 203 k-points) on 16 vCPUs (AMD EPYC).", "Together these used 2.3 vCPU-hours."]}}